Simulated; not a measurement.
{"formula": "RbY(SeO3)Cl2", "space_group": "P-1", "property": "Bader charges", "method": {"name": "r²SCAN, with Bader's analysis of the density", "program": "our DFT code", "known_error": "In our tests on over 100 crystals, our DFT code's and VASP's mean charges of an element differed by 0.01 e in the median, and by about 0.3 e at most, in perchlorates, where our DFT code's match a calculation with all the electrons."}, "notes": ["A Bader charge is not an oxidation state: in a salt it's usually smaller, and in an alloy it also counts how the atoms share the space.", "Our own script averages the atoms' charges, and gives any maximum of the density on a bond between two like atoms of a non-metal or metalloid to those atoms.", "The remaining notes are on the crystal's structure and ground state.", "The gap in r²SCAN is typically 20 to 30% too narrow, by our tests."], "structure": {"cell": {"a": 6.585, "b": 6.991, "c": 8.833, "alpha": 80.98, "beta": 74.71, "gamma": 88.88}, "sites": [["Rb", "2i", 0.2349, 0.2188, 0.3847], ["Y", "2i", 0.1399, 0.7529, 0.9804], ["Se", "2i", 0.3689, 0.2601, 0.9117], ["Cl", "2i", 0.1048, 0.6875, 0.2889], ["Cl", "2i", 0.2438, 0.8293, 0.6654], ["O", "2i", 0.1829, 0.0765, 0.985], ["O", "2i", 0.1858, 0.4301, 0.9708], ["O", "2i", 0.4969, 0.7592, 0.9499]], "relaxed_in": "r²SCAN", "starting_structure": "a calculated one from the Materials Cloud three-dimensional crystals database, as copied in the data set Massive Atomic Diversity"}, "values": {"mean_charges_e": {"Rb": 0.89, "Y": 2.28, "Se": 2.1, "Cl": -0.8, "O": -1.22}, "mean_basin_volumes_Å3": {"Rb": 29.2, "Y": 12.7, "Se": 18.4, "Cl": 37.2, "O": 15.8}}, "ground_state": {"method": "r²SCAN", "program": "our DFT code", "energy_above_hull_meV_per_atom": 0, "magnetic_order": "none"}, "notes_on_the_results": {"notes": ["The basins leave out 6% of the cell, where the density is under 0.001 electrons per bohr³."]}, "run_times": {"this_property": ["Our DFT code, r²SCAN single point with Bader charges (16 atoms, 120 k-points): 16 s on 16 vCPUs (AMD EPYC)."]}}